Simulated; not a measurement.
{"formula": "YO(OH)", "space_group": "P2_1/m", "property": "refractive index and optical absorption", "method": {"name": "r²SCAN by independent particles, moved to HSE06's gap, without excitons, local fields, phonons or spin–orbit coupling", "program": "dft", "known_error": "In our tests on 54 crystals with direct gaps over 1.2 eV, it missed the refractive index measured below the gap by 3% on average, while Abbe numbers were about a quarter too high, and absorption near the edge was often only half the measured."}, "notes": ["The remaining notes are on the crystal's structure and ground state.", "The gap in r²SCAN is typically 20 to 30% too narrow, by our tests."], "caution": "The crystal's structure or ground state is in some doubt; see the notes after the results.", "structure": {"cell": {"a": 4.302, "b": 3.639, "c": 5.965, "beta": 108.96}, "sites": [["Y", "2e", 0.1681, 0.25, 0.3111], ["O", "2e", 0.734, 0.25, 0.4493], ["O", "2e", 0.7497, 0.25, 0.9381], ["H", "2e", 0.5198, 0.25, 0.9219]], "relaxed_in": "r²SCAN", "starting_structure": "a calculated one from the Materials Project"}, "values": {"refractive_index_at_long_wavelengths": 1.83, "electronic_permittivity": 3.33, "refractive_index_at_589_nm": 1.85, "refractive_index_at_589_nm_by_polarisation": {"perpendicular to the ab plane": 1.82, "along b": 1.87, "along a": 1.87}, "birefringence_at_long_wavelengths": 0.049, "birefringence_at_589_nm": 0.051, "abbe_number": 51, "onset_of_direct_absorption_at_1_per_μm_eV": 6.31, "onset_above_band_gap_eV": 0.52, "onset_of_direct_absorption_at_10_per_μm_eV": 6.6, "direct_absorption_at_589_nm_per_μm": 0, "efficiency_of_an_ideal_solar_cell_0.5_μm_thick_by_direct_absorption_percent": 0.0}, "measured": ["Measured: size of the birefringence 0.01 (at 589 nm)."], "ground_state": {"method": "r²SCAN", "program": "dft", "energy_above_hull_meV_per_atom": 0, "magnetic_order": "none"}, "notes_on_the_results": {"notes": ["Every transition is moved up by 1.00 eV, which makes the least direct gap 5.84 eV, as in HSE06. The band gap in HSE06 is 5.78 eV, and without phonons nothing is absorbed between the two.", "The transition across r²SCAN's least direct gap, at Γ, is weak: its Kane energy 2|p|²/m is 0.58 eV, as a mean over polarisations. The first transition at that point whose mean Kane energy is 1 eV or more lies 0.46 eV higher.", "Direct absorption that is under 1 per μm, but can still matter in a thick piece, begins at the least direct gap of 5.84 eV.", "Some polarisation reaches 1 per μm at 5.93 eV, and at 6.55 eV all of them do, a spread of 0.62 eV. The first polarisation lies along a and the last nearly perpendicular to the ab plane, 84° apart. In between, the strongest absorption falls back to 1.3 per μm, at 6.29 eV.", "Up to 13 eV, the mean ε₂, smoothed, has peaks of 5.0 at 9.5 eV and 6.5 at 11.6 eV.", "The onsets share the error of HSE06's gap. In our tests on crystals other than halides to which it gave 4 to 6 eV, HSE06 missed 14 measured band gaps by 0.4 eV on average, nearly always too narrow, and 28 edges of absorption by as much, either way.", "The remaining notes are on the crystal's structure and ground state.", "Learned potentials relaxed some other structures of this formula and put them higher, and DFT didn't calculate them, so one may still be lower."]}, "run_times": {"this_property": ["HSE06 single point with band energies (8 atoms, 75 k-points, bands at 4 k-points): 12 s on 16 vCPUs (AMD EPYC).", "r²SCAN single point with independent-particle optics, 2 runs (8 atoms, 200 k-points): 7 s (1 k-point for the optics, 25 empty bands) and 2.6 min (32 empty bands) on 4 vCPUs (AMD EPYC).", "Together these used 14 vCPU-minutes."]}}